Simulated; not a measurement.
{"formula": "V", "space_group": "Im-3m", "property": "relaxed structure and ground state", "method": {"name": "r²SCAN", "program": "dft", "in_general": "The crystal is relaxed with density functional theory in a plane-wave PAW code, using r²SCAN, a meta-GGA functional, with spin. DFT starts from a learned potential's guess (PET-MAD or PET-OMat) where that lies near the starting structure, and from the starting structure too where the guess goes far. A few collinear magnetic orders are tried wherever a moment survives, and the relaxation keeps the starting symmetry unless such an order lowers it. All this is at 0 K, for perfectly ordered crystals, without zero-point energy, spin–orbit coupling, a Hubbard U or long-range dispersion forces."}, "values": {"volume_Å3_per_atom": 13.26, "density_g_per_cm3": 6.38, "formation_energy_eV_per_atom": 0.0, "cohesive_energy_eV_per_atom": 4.67, "band_gap_eV": 0.0, "magnetic_order": "none"}, "structure": {"cell": {"a": 2.982}, "sites": [["V", "2a", 0, 0, 0]], "relaxed_in": "r²SCAN", "starting_structure": "a measured one from the Crystallography Open Database", "before_relaxation": {"space_group": "Im-3m", "cell": {"a": 3.026}, "sites": [["V", "2a", 0, 0, 0]]}}, "measured": ["Measured at 300 K: a = 3.026 Å (Evans et al., Inorganic Chemistry, 2009; COD 4302557). The relaxed volume is 4.3% smaller."], "notes_on_the_results": {"notes": ["Relaxed V: space group Im-3m, 1 atom in the primitive cell, 13.26 Å³ per atom, 6.38 g/cm³", "Neighbours: V has 14 V (8 at 2.58 and 6 at 2.98 Å).", "Formation energy: 0.000 eV per atom, from bcc V (space group Im-3m).", "Magnetism: no moments.", "This is the lowest state found from four collinear starts. On the structure relaxed from parallel spins, rougher runs with fewer k-points give the states these energies in meV per V: parallel, −0.8; no moments, 0. With each relaxed and with the full k-points, none of them keeps its moments.", "Band gap (r²SCAN): none, so it is a metal. The density of states at the Fermi level, averaged over about 0.1 eV, is 1.67 per eV per atom."]}, "run_times": {"this_calculation": ["r²SCAN single point, 5 runs: from 1 s (1 atom, 9×9×9 k-mesh, spin-polarised) to 11 s (2 atoms, 2,048 k-points, spin-polarised, light settings) on 4 vCPUs (AMD EPYC), summing to 23 s.", "r²SCAN relaxation, 5 runs (1 atom): from 7 s (19×19×19 k-mesh, spin-polarised, 3 steps) to 57 s (26×26×26 k-mesh, spin-polarised, 4 steps) on 4 vCPUs, summing to 98 s.", "r²SCAN single point with band energies (1 atom, 15×15×15 k-mesh, bands at 467 k-points): 2 s on 4 vCPUs (AMD EPYC).", "Together these used 8.2 vCPU-minutes."]}}